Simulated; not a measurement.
{"material": "amorphous Y₀.₉Ga₀.₁O₁.₅ on monolayer MoS₂", "family": "amorphous insulators on monolayer channels", "design": {"channel": "MoS2", "host": "Y", "guest": "Ga", "share": 0.1, "nitrogen": 0}, "what": "one cell of amorphous Y₀.₉Ga₀.₁O₁.₅", "formula": "Ga4Y36O60", "method": "Quenched from the melt with the learned potential PET-MAD, which also gave the vibrations, and relaxed with its cell in r²SCAN (our DFT code). The gap with vibrations is from one snapshot, so its difference from the gap at rest is noisy. A gap is at Γ. It passes over one filled level for every 20 anions, and up to as many empty ones that are spread over fewer than ten atoms. The optical permittivity is from r²SCAN in VASP.", "check_against_measurements": {"summary": "This method failed its check, against 20 barriers for holes by photoemission on MoS₂ and WS₂ of one or more layers. A change of insulator was 1.31 eV off (root mean square), where 0.5 was allowed and predicting no change gives 1.28. The values were 1.0 eV off, and the worst, one each of TiO₂ and ZnO, 2.5 eV. Three changes of channel on silica were 0.95 eV off, against 0.57. Six conduction edges by internal photoemission were from 0.4 eV too low to 1.4 eV too high. These figures are from before hydrogen was tethered to the anions in the melt. The channel's gap, which the barrier for electrons subtracts, is unchecked, as are the density, the permittivity and the bonds.", "properties": {}}, "caveats": ["By our own rule, a cell is partly crystallised if its cations' strongest Bragg peak is over half a perfect crystal's. Glassy ones have 0.15 to 0.4 of it, and some lie between.", "The hybrid's gaps of these glasses can miss those of real films by about 2 eV either way. Silica's is 9.9 eV against a measured 8.9 (Afanas'ev and Stesmans, 2000)."], "quench_ps": 13.8, "partly_crystallised": false, "density_g_cm3": 4.888, "optical_permittivity_zz": 3.716, "gap_ev": {"r2scan": 3.982, "hse06": 4.982, "dielectric_dependent_pbe0": 5.888, "dielectric_dependent_pbe0_with_vibrations": 5.629}, "cations": {"Ga": {"anions_around": 4.75, "median_bond_angstrom": 1.928}, "Y": {"anions_around": 5.944, "median_bond_angstrom": 2.275}}, "largest_force_left_ev_angstrom": 0.012, "structure_from_learned_potential": {"lattice_angstrom": [[11.567, 0.0, 0.0], [0.0, 11.567, 0.0], [0.0, 0.0, 11.567]], "sites_fractional": [["Y", 0.2809, 0.8376, 0.4231], ["Y", 0.2074, 0.8248, 0.0514], ["O", 0.0151, 0.6603, 0.7744], ["Ga", 0.2597, 0.2028, 0.3977], ["Y", 0.7588, 0.2754, 0.4612], ["O", 0.0667, 0.5424, 0.5303], ["Y", 0.2568, 0.5127, 0.5277], ["Y", 0.205, 0.0782, 0.8718], ["O", 0.2823, 0.6604, 0.6511], ["O", 0.1072, 0.8491, 0.4714], ["Y", 0.0492, 0.9735, 0.3146], ["O", 0.6743, 0.4276, 0.072], ["Y", 0.9499, 0.0539, 0.9605], ["Y", 0.0849, 0.9991, 0.5956], ["O", 0.7671, 0.8363, 0.4269], ["O", 0.1152, 0.4181, 0.215], ["O", 0.8214, 0.6554, 0.5953], ["Y", 0.9351, 0.7333, 0.4564], ["O", 0.2993, 0.0116, 0.0453], ["O", 0.1375, 0.1523, 0.2537], ["Y", 0.5107, 0.0746, 0.3584], ["Y", 0.4887, 0.0681, 0.069], ["Y", 0.9656, 0.5618, 0.9343], ["O", 0.9642, 0.061, 0.4547], ["O", 0.5405, 0.7033, 0.3699], ["O", 0.622, 0.2809, 0.8556], ["O", 0.6948, 0.9112, 0.672], ["O", 0.9921, 0.7876, 0.2776], ["Y", 0.3711, 0.0676, 0.6232], ["O", 0.2228, 0.9111, 0.2504], ["Y", 0.438, 0.5967, 0.73], ["O", 0.2839, 0.7205, 0.9079], ["Ga", 0.2561, 0.0572, 0.1931], ["O", 0.3451, 0.164, 0.7912], ["Ga", 0.4861, 0.3073, 0.5817], ["Y", 0.6018, 0.5358, 0.4714], ["Y", 0.5968, 0.7866, 0.2007], ["Y", 0.6023, 0.8128, 0.5281], ["O", 0.4104, 0.2115, 0.4737], ["Y", 0.3973, 0.5942, 0.2849], ["O", 0.2783, 0.4156, 0.9523], ["O", 0.5058, 0.6325, 0.1312], ["Y", 0.8892, 0.8057, 0.1205], ["Y", 0.9322, 0.2409, 0.7087], ["Y", 0.9996, 0.273, 0.1471], ["Y", 0.0993, 0.6181, 0.2343], ["O", 0.0368, 0.6908, 0.0618], ["O", 0.8381, 0.1598, 0.8484], ["O", 0.4274, 0.4907, 0.4416], ["O", 0.4526, 0.9339, 0.4954], ["O", 0.4864, 0.9444, 0.2249], ["O", 0.8834, 0.2968, 0.3029], ["O", 0.5932, 0.7868, 0.9901], ["O", 0.7577, 0.6679, 0.1519], ["O", 0.2402, 0.9424, 0.7024], ["O", 0.9399, 0.8796, 0.6326], ["O", 0.5676, 0.6568, 0.6203], ["Y", 0.6452, 0.6055, 0.9901], ["Y", 0.7823, 0.3209, 0.9463], ["O", 0.2444, 0.6518, 0.3846], ["O", 0.6002, 0.1633, 0.1965], ["Y", 0.1733, 0.7692, 0.7647], ["O", 0.7882, 0.1614, 0.6177], ["O", 0.6281, 0.3719, 0.5568], ["O", 0.936, 0.5618, 0.3345], ["O", 0.6033, 0.0303, 0.9268], ["Y", 0.0222, 0.3978, 0.4045], ["Y", 0.3557, 0.5748, 0.0146], ["O", 0.6994, 0.0978, 0.3975], ["O", 0.2632, 0.6702, 0.1521], ["O", 0.8019, 0.6325, 0.8844], ["O", 0.663, 0.4216, 0.3233], ["O", 0.5305, 0.1658, 0.6497], ["O", 0.9478, 0.9933, 0.1539], ["O", 0.4021, 0.4144, 0.6733], ["O", 0.9132, 0.4292, 0.0647], ["O", 0.7217, 0.9257, 0.1367], ["O", 0.4968, 0.5285, 0.8924], ["Y", 0.7763, 0.0894, 0.2156], ["Y", 0.436, 0.3208, 0.857], ["O", 0.9075, 0.359, 0.5527], ["O", 0.3812, 0.4375, 0.1798], ["O", 0.8397, 0.8912, 0.9258], ["O", 0.0648, 0.1181, 0.7459], ["Y", 0.547, 0.3448, 0.1777], ["O", 0.1031, 0.9151, 0.9203], ["Y", 0.8066, 0.9932, 0.5308], ["Y", 0.9318, 0.5238, 0.6568], ["Y", 0.832, 0.7818, 0.7516], ["Ga", 0.6881, 0.9079, 0.974], ["O", 0.1943, 0.3354, 0.4539], ["O", 0.1032, 0.1839, 0.0062], ["O", 0.2311, 0.0625, 0.4768], ["O", 0.4321, 0.2469, 0.0386], ["Y", 0.8039, 0.4898, 0.2141], ["O", 0.9151, 0.4046, 0.8119], ["O", 0.8451, 0.1887, 0.0727], ["Y", 0.6658, 0.1168, 0.7659], ["Y", 0.2629, 0.3161, 0.1054], ["O", 0.3574, 0.1642, 0.2591]]}, "structure_after_r2scan": {"lattice_angstrom": [[11.678, 0.002, -0.419], [0.002, 11.275, -0.227], [-0.419, -0.227, 11.473]], "sites_fractional": [["Y", 0.2795, 0.8162, 0.5026], ["Y", 0.2083, 0.8213, 0.0551], ["O", 0.0083, 0.6593, 0.7837], ["Ga", 0.2515, 0.1949, 0.3893], ["Y", 0.7626, 0.2768, 0.4483], ["O", 0.0915, 0.5285, 0.5624], ["Y", 0.2795, 0.5079, 0.543], ["Y", 0.2105, 0.0668, 0.8654], ["O", 0.3001, 0.6904, 0.6477], ["O", 0.0993, 0.8373, 0.4737], ["Y", 0.0505, 0.9656, 0.3133], ["O", 0.6886, 0.4319, 0.0723], ["Y", 0.9487, 0.0427, 0.9515], ["Y", 0.0753, 0.9953, 0.595], ["O", 0.7435, 0.8329, 0.4131], ["O", 0.1255, 0.4183, 0.2335], ["O", 0.8107, 0.6351, 0.5825], ["Y", 0.9214, 0.7364, 0.4491], ["O", 0.3034, 0.0011, 0.0283], ["O", 0.1216, 0.1579, 0.2758], ["Y", 0.5057, 0.083, 0.3421], ["Y", 0.479, 0.0674, 0.0548], ["Y", 0.0075, 0.5433, 0.9479], ["O", 0.9539, 0.0535, 0.4538], ["O", 0.5468, 0.6956, 0.3855], ["O", 0.6305, 0.2764, 0.8713], ["O", 0.6995, 0.9209, 0.6703], ["O", 0.9763, 0.7831, 0.2753], ["Y", 0.3644, 0.0865, 0.6178], ["O", 0.1982, 0.9282, 0.2161], ["Y", 0.4556, 0.6475, 0.7668], ["O", 0.2939, 0.7193, 0.902], ["Ga", 0.221, 0.0754, 0.1573], ["O", 0.3185, 0.1774, 0.7796], ["Ga", 0.4834, 0.3331, 0.5598], ["Y", 0.6275, 0.5415, 0.4909], ["Y", 0.6189, 0.7884, 0.2375], ["Y", 0.5912, 0.8191, 0.5391], ["O", 0.411, 0.2052, 0.4656], ["Y", 0.4049, 0.5969, 0.2966], ["O", 0.1976, 0.4623, 0.983], ["O", 0.5162, 0.6533, 0.131], ["Y", 0.8846, 0.7869, 0.0945], ["Y", 0.9284, 0.2362, 0.7086], ["Y", 0.0011, 0.2689, 0.1628], ["Y", 0.1096, 0.6255, 0.2488], ["O", 0.0526, 0.6944, 0.0706], ["O", 0.8389, 0.1606, 0.845], ["O", 0.4445, 0.4722, 0.4479], ["O", 0.4439, 0.9348, 0.5091], ["O", 0.5008, 0.9436, 0.2171], ["O", 0.8882, 0.3052, 0.3033], ["O", 0.5942, 0.7546, 0.8808], ["O", 0.7586, 0.6689, 0.1696], ["O", 0.2388, 0.9352, 0.6928], ["O", 0.9325, 0.8663, 0.6265], ["O", 0.5674, 0.6642, 0.6317], ["Y", 0.6506, 0.6086, 0.0009], ["Y", 0.7951, 0.3267, 0.9479], ["O", 0.2572, 0.6457, 0.3992], ["O", 0.5949, 0.1688, 0.1843], ["Y", 0.1646, 0.7657, 0.7674], ["O", 0.777, 0.1629, 0.6121], ["O", 0.6382, 0.3666, 0.5552], ["O", 0.9541, 0.5613, 0.3526], ["O", 0.5787, 0.0205, 0.9045], ["Y", 0.0393, 0.3936, 0.4182], ["Y", 0.3534, 0.5776, 0.02], ["O", 0.6984, 0.0951, 0.38], ["O", 0.2733, 0.6741, 0.1645], ["O", 0.8268, 0.6499, 0.9337], ["O", 0.6731, 0.4272, 0.3249], ["O", 0.5135, 0.2005, 0.6713], ["O", 0.9369, 0.9838, 0.1444], ["O", 0.4097, 0.4332, 0.6745], ["O", 0.9269, 0.4298, 0.0744], ["O", 0.7031, 0.9056, 0.103], ["O", 0.4882, 0.5176, 0.9037], ["Y", 0.7673, 0.0756, 0.1937], ["Y", 0.4534, 0.3163, 0.8312], ["O", 0.9175, 0.3495, 0.5519], ["O", 0.3925, 0.4472, 0.1712], ["O", 0.8232, 0.8997, 0.9082], ["O", 0.051, 0.1035, 0.7603], ["Y", 0.5535, 0.3527, 0.1574], ["O", 0.0998, 0.9023, 0.9061], ["Y", 0.7991, 0.9924, 0.5231], ["Y", 0.9422, 0.5186, 0.6565], ["Y", 0.8324, 0.7715, 0.7553], ["Ga", 0.6658, 0.8913, 0.9387], ["O", 0.2106, 0.3319, 0.4682], ["O", 0.1279, 0.1637, 0.0371], ["O", 0.2172, 0.0615, 0.481], ["O", 0.4193, 0.2567, 0.0196], ["Y", 0.8154, 0.4874, 0.2241], ["O", 0.9203, 0.405, 0.8127], ["O", 0.8479, 0.1851, 0.0705], ["Y", 0.6647, 0.1174, 0.7597], ["Y", 0.2569, 0.3315, 0.1051], ["O", 0.3382, 0.1667, 0.2399]]}, "run_times": ["r²SCAN and HSE06 on the channel in our DFT code, 2 runs (3 to 12 atoms): 8 to 30 s each on 16 vCPUs (AMD EPYC, Intel Xeon).", "melt, quench and vibrations of the glass with PET-MAD, 6 runs (100 atoms): 735 to 2,559 s each on 4 vCPUs (AMD EPYC, Intel Xeon).", "r²SCAN relaxation of the glass in our DFT code, 6 runs (100 atoms): 115 to 402 s each on 16 vCPUs (AMD EPYC, Intel Xeon).", "levels of the glass in our DFT code, once with HSE06 and twice with dielectric-dependent PBE0, 6 runs (100 atoms): 218 to 368 s each on 16 vCPUs (AMD EPYC).", "melt and quench of the film with PET-MAD, 16 runs (122 atoms): 1,410 to 2,651 s each on 4 vCPUs (AMD EPYC).", "relaxation of the sheet on the film with PET-MAD and D3, 16 runs (158 atoms): 392 to 1,080 s each on 4 vCPUs (AMD EPYC).", "r²SCAN+rVV10 relaxation of the stack in our DFT code, 16 runs (158 atoms): 68 to 136 s each on 16 vCPUs (AMD EPYC, Intel Xeon)."]}